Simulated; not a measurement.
{"formula": "HoNiSn", "space_group": "P-62m", "property": "optical response and colour of a metal", "method": {"name": "r²SCAN", "program": "our DFT code", "known_error": "In our tests on 21 metals, its reflectance near 633 nm missed the measured one by 4 percentage points in the median, but by 19 to 28 in copper, TiN and AuAl₂, and in an earlier test by 38 in VN."}, "notes": ["The spectrum is that of independent particles, without local fields or spin–orbit coupling. The free electrons' damping isn't calculated, but taken as 0.1 eV. The transitions between bands are smeared by 0.1 eV, and their lifetimes, which would smooth peaks and dips, are left out.", "A reflectance is a flat surface's at normal incidence, and the colour is that of its mirror reflection in daylight. They and ε are means over polarisations. The film is free-standing and has that mean ε, and the sunlight is AM1.5G. The sphere is far smaller than the wavelength, and a value for a range is a mean over photon energy. The dip is the lowest clear local minimum from 390 to 750 nm, and its place is only rough.", "The 4f electrons of Ho are held in the core, so every transition from or to them is missing.", "The lowest plasmon is taken as the first energy at which ε₁ rises through zero with an ε₂ under 2, or under 5 if that zero is sharp. The strongest peak of energy loss can lie far higher. Over 8 eV ε₁ often grazes zero, so the plasmon can be many eV wide, and another zero could have counted. Its energy hasn't been tested against measurement.", "The remaining notes are on the crystal's structure and ground state.", "A real form can lie above another if it is made at high pressure or temperature. DFT can also misrank two forms, as r²SCAN puts rutile above anatase, and hcp Co above bcc.", "Ho is calculated as trivalent, with its 4f electrons held in the core, so their moment and levels are left out. Its PAW file is pslibrary's, regenerated with an added f projector that was set by agreement with VASP.", "The ground state's values with spin–orbit coupling are our DFT code's without it, plus the changes that VASP finds in r²SCAN, since our DFT code can't add it with our PAW files that hold 4f electrons in the core."], "caution": "The crystal's structure or ground state is in some doubt; see the notes after the results.", "values": {"unscreened_plasma_energy_of_free_electrons_eV": 2.96, "least_unscreened_plasma_energy_over_polarisations_eV": 2.47, "polarisation_of_plasmon_and_onset": "along c", "lowest_plasmon_eV": 14.77, "interband_onset_eV": null, "reflectance_percent": {"450 nm": 45, "550 nm": 47, "633 nm": 57, "650 nm": 56}, "permittivity_at_633_nm": {"ε1": 0.71, "ε2": 24}, "dip_in_reflectance": {"wavelength_nm": 480, "reflectance_percent": 43}, "interband_ε2": {"0.5 eV": 13, "0.75 eV": 8.6, "1 eV": 22, "1.25 eV": 41, "1.5 eV": 36, "2 eV": 23, "3 eV": 19, "5 eV": 9.0}, "colour_CIELAB": {"L*": 76, "a*": 7, "b*": 5, "C*": 9}, "sunlight_absorbed_by_an_opaque_piece_percent": 46, "daylight_through_a_10_nm_film_percent": 27, "width_of_hyperbolic_range_eV": 0.0, "absorption_of_a_small_sphere_in_water_um2_per_um3": {"400 to 700 nm": 13, "700 to 1350 nm": 3.4}, "mean_interband_ε2_from_800_to_2500_nm": 25}, "structure": {"cell": {"a": 7.202, "c": 3.897}, "sites": [["Ho", "3f", 0.4083, 0, 0], ["Ni", "1a", 0, 0, 0], ["Ni", "2d", "1/3", "2/3", 0.5], ["Sn", "3g", 0.7436, 0, 0.5]], "relaxed_in": "r²SCAN", "starting_structure": "a calculated one from the Materials Project"}, "ground_state": {"method": "r²SCAN", "program": "our DFT code", "energy_above_hull_meV_per_atom": 9, "magnetic_order_without_4f_moments": "none"}, "notes_on_the_results": {"notes": ["The free electrons' plasma energy is 2.96 eV (2.5 across c and 3.8 along c). The plasmon is given for light polarised along c, where the crystal conducts best. That polarisation's ε₁ first rises through zero at 0.60 eV, but with an ε₂ of 9.1 that is too damped to count as a plasmon. The lowest zero that is sharp, or has little loss, is the plasmon at 14.77 eV.", "Up to 8 eV, the mean ε₂ of the transitions between bands has local peaks of 44 at 1.3 eV and 19 at 3.0 eV. For light polarised along c, the ε₂ of the transitions between bands is already over 1 at 0.3 eV, the lowest energy that is looked at, so no onset is given. A clear window, in which it stays under 1 just above the plasmon, is looked for only where the plasmon lies under 5 eV.", "At 633 nm, by axis, ε is 3.5 + 28i across c and −4.9 + 16i along c.", "The absorption of a small sphere of it in water has no strong, clear peak between 0.5 and 5 eV, but rises to 60 μm² per μm³ by 5 eV. The sphere's plasmon needs ε₁ near −3.5 and a small ε₂.", "From 1.39 eV to 2.02 eV, ε₁ is negative for one polarisation and positive for another, and that is the widest of several such stretches. But to count as hyperbolic it has to be larger in size than ε₂ in both, and no such range is 0.05 eV wide. Within that stretch it comes nearest at 1.79 eV, where ε is 7.4 + 24i across c and −6.2 + 20i along c.", "The remaining notes are on the crystal's structure and ground state.", "The crystal lies 9 meV per atom above another structure of this formula, one from the Materials Project in space group Pnma."]}, "run_times": {"this_property": ["Our DFT code, r²SCAN single point with independent-particle optics (9 atoms, 396 k-points, 81 empty bands): 26 min on 4 vCPUs (AMD EPYC)."]}}